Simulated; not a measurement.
{"formula": "Fe2IrSi", "space_group": "P4mm", "property": "plasma frequency and Fermi velocity", "method": {"name": "r²SCAN", "program": "The DFT code and BoltzTraP2 26.3.1", "known_error": "In our tests on 28 metals, its plasma frequencies missed the measured ones by 13% in the median and were mostly too high, most of all in the magnets Fe and FeSn, at 1.7 and 2.6 times the measured."}, "notes": ["BoltzTraP2 interpolated the bands from 369 irreducible k-points. The sums over the Fermi surface are at 300 K, without spin–orbit coupling. The plasma frequency is Drude's, unscreened. All electrons are taken to have one mean free path λ, which isn't calculated. Correlations that make electrons heavier are left out.", "These are the figures of the magnetic order that is given, and can change much with that order.", "The remaining notes are on the crystal's structure and ground state.", "r²SCAN puts the magnetic metals Cr, Fe and Co too low in energy beside many of their compounds, so one that has been made can seem unstable, most of all where that element is among its competing phases.", "r²SCAN can give a metal moments that are too large, or that the real one lacks, and can choose the wrong order."], "structure": {"cell": {"a": 2.894, "c": 5.769}, "sites": [["Fe", "1a", 0, 0, 0], ["Fe", "1b", 0.5, 0.5, 0.2266], ["Ir", "1a", 0, 0, 0.5207], ["Si", "1b", 0.5, 0.5, 0.7726]], "relaxed_in": "r²SCAN", "starting_structure": "a calculated one from the Alexandria database"}, "values": {"plasma_frequency_eV": 4.46, "rms_fermi_velocity_1e5_m_per_s": 5.5, "resistivity_times_mean_free_path_1e-16_ohm_m2": 15.4, "lowest_plasma_frequency_eV": 3.64, "highest_plasma_frequency_eV": 4.81, "resistivity_times_mean_free_path_along_best_axis_1e-16_ohm_m2": 13.5, "resistivity_times_mean_free_path_along_worst_axis_1e-16_ohm_m2": 21.7, "spin_polarisation_of_current_percent": 52}, "ground_state": {"method": "r²SCAN", "program": "dft", "energy_above_hull_meV_per_atom": 78, "magnetic_order": "ferromagnetic"}, "notes_on_the_results": {"notes": ["The plasma frequency is 4.81 eV in the ab plane and 3.64 along c, with a root mean square of 4.46.", "The resistivity times λ is 13.5 × 10⁻¹⁶ Ω m² in the ab plane and 21.7 along c, with a harmonic mean of 15.4.", "The mean plasma frequency is 3.89 eV for the majority spin and 2.18 eV for the minority spin, which add in squares. In these sums the two spins have 0.17 and 0.14 states per eV and atom, with root-mean-square velocities of 6.46 and 4.02 × 10⁵ m/s. With one relaxation time, the current's spin polarisation is 52%, in favour of the majority spin.", "The remaining notes are on the crystal's structure and ground state.", "The crystal lies 78 meV per atom above another structure of this formula, one from our own calculations in space group P4/nmm."]}, "run_times": {"this_property": ["r²SCAN single point with band energies (4 atoms, 4,096 k-points, bands at 147 k-points, spin-polarised): 57 s on 4 vCPUs (Intel Xeon).", "r²SCAN single point with band energies, 2 runs (4 atoms, 4,096 k-points, spin-polarised): 8 s (bands at 369 k-points) and 21 s (bands at 320 k-points) on 16 vCPUs.", "BoltzTraP2, band interpolation and Boltzmann transport, 2 runs (4 atoms, 9 bands): 20 s (147 irreducible k-points) and 20 s (369 irreducible k-points) on 4 vCPUs (AMD EPYC).", "Together these used 14 vCPU-minutes."]}}